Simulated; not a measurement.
{"property": "migration barrier of a dopant or an impurity", "host": "W", "host_structure": "bcc", "guest": "Ga", "defect": "Ga on a site of W, paired with a vacancy of W", "definition": "The highest point of the lowest path that was found on which the guest can travel without end in at least one direction, counted from the defect's lowest form (a form is a relaxed local minimum). As for diffusion in equilibrium, the path needn't pass through that form, though a guest that starts there has to get out of it first. Only paths on which the vacancy stays within 4.5 Å of the guest's site count, so the path has any way that the vacancy needs round the guest as well as their exchange. It leaves out the energy to form the vacancy.", "method": "Plane-wave PAW DFT in our DFT code, on the host's r²SCAN lattice, with the supercell fixed and all atoms free. Forms were relaxed from many starts and joined by climbing-image elastic bands, in r²SCAN at 420 eV, in 128 sites with 2×2×2 k-points. In all it took 11 relaxations and 12 bands in r²SCAN. r²SCAN's barrier is from single points on the deciding structures, at 520 eV with 4×4×4 k-points. It has no spin polarisation. There is no zero-point, thermal, spin–orbit or added dispersion term.", "known_errors": "r²SCAN missed 10 measured activation energies of solutes in Cu and Al by 0.23 eV on average (at worst 0.56 too low). No other host was checked. The search can miss a lower form or path. A second one, with other random starts and twice the effort, moved 3 of 97 barriers by over 0.1 eV. VASP, on the same structures, came within 0.02 eV of 18 r²SCAN barriers of closed-shell defects in hosts with a gap, on average, and 0.11 at worst.", "migration_barrier_eV": {"r2SCAN": 2.22}, "r2SCAN_barrier_is_for_travel": "in all three dimensions", "highest_hop_in_which_the_guest_moves": {"top_over_the_lowest_form_eV": {"r2SCAN": 0.29}, "top_over_its_own_lower_end_in_r2SCAN_as_relaxed_eV": 0.3}, "diffusion_by_thermal_vacancies": {"about": "The activation energy is the formation energy, less the binding (positive if they attract), plus the migration barrier, all in r²SCAN.", "r2SCAN_vacancy_formation_eV": 3.67, "r2SCAN_binding_of_the_lowest_pair_eV": 0.44, "r2SCAN_activation_energy_eV": 5.45}, "directions": {"about": "These are r²SCAN's as relaxed, and those by extent count from form A. Directions and planes are in the conventional cell, and stand for their equivalents, which together may span more dimensions than one path does. All but the lowest had a lighter search, and so are upper bounds.", "r2SCAN_barriers_by_extent_of_travel_eV": {"in all three dimensions": 2.03}}, "path": {"about": "Structures and energies here are r²SCAN's as relaxed, before the final single points, and energies count from form A. A letter stands for all of a form's copies by symmetry, and a hop may be taken either way. Up to five of the lowest forms are listed, with those on the path. Other atoms than those named may lie well off their sites.", "forms": {"A": {"r2SCAN_energy_eV": 0.0, "is": "Ga on a site of W, with a site of W empty 2.7 Å from its own. Nearest to the guest are 10 W at 2.71 to 2.99 Å and 3 W at 3.30 Å."}, "B": {"r2SCAN_energy_eV": 0.46, "is": "Ga on a site of W, with a site of W empty 4.5 Å from its own. Nearest to the guest are 8 W at 2.77 to 2.78 Å and 6 W at 3.12 to 3.15 Å."}, "C": {"r2SCAN_energy_eV": 0.54, "is": "Ga on a site of W, with a site of W empty 3.2 Å from its own. Nearest to the guest are 8 W at 2.75 to 2.79 Å and 5 W at 3.13 to 3.18 Å."}}, "hops": [{"hop": 1, "between": ["A", "C"], "largest_moves": "W by 2.7 Å", "r2SCAN_energies_along_it_eV": [0.0, 0.5, 1.63, 2.03, 1.93, 1.66, 0.9, 0.54], "is_the_highest": true}, {"hop": 2, "between": ["A", "A"], "largest_moves": "Ga by 2.2 Å", "r2SCAN_energies_along_it_eV": [0.0, 0.19, 0.3, 0.28, 0.14, 0.0]}], "a_sequence_of_hops_that_repeats": [1, 1, 2], "at_the_highest_saddle": "Nearest to the guest are 8 W at 2.68 to 2.81 Å and 5 W at 3.08 to 3.16 Å."}, "r2SCAN_as_relaxed_by_sites_in_the_supercell_eV": {"128": 2.03}, "structures": {"about": "The cells are the host's r²SCAN ones. The atoms are those within 4.5 Å of the guest, in Å from it, as r²SCAN relaxed them. The saddle needn't lie beside the lowest form.", "space_group": "Im-3m (229)", "conventional_cell_ang": [[3.169, 0.0, 0.0], [0.0, 3.169, 0.0], [0.0, 0.0, 3.169]], "supercell_ang": [[0.0, 12.676, 0.0], [12.676, 0.0, 0.0], [0.0, 0.0, -12.676]], "lowest_form": ["Ga 0.00 0.00 0.00", "W 1.46 -1.75 -1.46", "W 1.46 1.46 1.75", "W -1.75 1.46 -1.46", "W 1.44 -1.73 1.73", "W -1.73 -1.73 -1.44", "W -1.73 1.44 1.73", "W 2.97 -0.14 0.14", "W -0.14 -0.14 -2.97", "W -0.14 2.98 0.14", "W -1.73 -1.73 1.73", "W -0.15 -3.29 0.15", "W -0.15 -0.15 3.29", "W -3.29 -0.15 0.15", "W 3.00 3.00 0.14", "W 3.00 -0.14 -3.00", "W -0.14 3.00 -3.00", "W 3.02 -3.33 0.15", "W -0.15 -3.33 -3.02", "W 3.02 -0.15 3.33", "W -3.33 -0.15 -3.02", "W -0.15 3.02 3.33", "W -3.33 3.02 0.15"], "highest_saddle": ["Ga 0.00 0.00 0.00", "W 2.50 0.67 -0.67", "W -1.55 1.59 -1.59", "W -1.56 1.59 1.61", "W -1.56 -1.61 -1.59", "W -1.57 -1.61 1.61", "W 1.64 -1.58 1.58", "W 1.61 1.60 1.65", "W 1.61 -1.65 -1.60", "W 0.08 0.01 -3.08", "W 0.08 3.08 -0.01", "W -3.11 -0.01 0.01", "W 0.03 -0.02 3.16", "W 0.03 -3.16 0.02", "W -3.12 3.16 0.01", "W -3.12 -0.01 -3.16", "W 0.06 3.14 -3.14", "W -3.13 -0.01 3.18", "W -3.13 -3.18 0.01", "W 0.05 -3.17 3.17", "W 3.21 -0.01 3.15", "W 3.21 -3.15 0.01", "W 0.04 3.16 3.20", "W 0.04 -3.20 -3.16"]}, "warnings_in_any_run_including_those_set_aside": {"cutoff_below_recommended": "The cutoff of 420 eV is below the recommended 500 eV."}, "run_times": ["a stretch of the search, which is many r²SCAN relaxations and elastic bands, in our DFT code, 2 runs (127 atoms): 3,444 to 6,641 s each on 32 vCPUs (AMD EPYC, Intel Xeon).", "r²SCAN single point, at the higher cutoff and on the finer mesh, in our DFT code, 4 runs (127 atoms): 298 to 362 s each on 16 vCPUs (AMD EPYC).", "r²SCAN single point, at the higher cutoff and on the finer mesh, in our DFT code, 4 runs (127 atoms): 351 to 616 s each on 32 vCPUs (AMD EPYC, Intel Xeon).", "r²SCAN relaxation and single point of a cell without the pair, in our DFT code, 3 runs (127 to 128 atoms): 449 to 544 s each on 16 vCPUs (AMD EPYC).", "r²SCAN relaxation and single point of a cell without the pair, in our DFT code, 3 runs (127 to 128 atoms): 595 to 636 s each on 32 vCPUs (AMD EPYC)."]}